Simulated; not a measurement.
{"formula": "KZnAs", "space_group": "P-6m2", "property": "orbital make-up of the electronic states", "method": {"name": "r²SCAN+rVV10, with Löwdin's projections of the states", "program": "our DFT code", "known_error": "In our tests on 61 crystals, our DFT code and VASP agreed within 0.05 eV on a centre and 1 point on a share nine times in ten, but another choice of orbitals often changes a share by 10 to 60% of itself, and typically moves a centre by 0.1 eV, or by 0.3 for an early metal's d and 0.7 for a metal's p."}, "notes": ["Our DFT code projects the states on free atoms' orbitals, made orthogonal by Löwdin's method, and our own script averages over energy, so counts and shares are approximate.", "A shell's centre is the mean energy of the middle 80% of its filled states, over all its element's atoms, and its marks are the means around their 10% and 90% points. Its count includes its share of the bonds, so a formally empty shell has one too.", "In our tests against measurement (in arXiv:1505.05245 and arXiv:2007.11150), r²SCAN put the d states of Zn and Cd 1.6 to 3.2 eV too high.", "Energies are from the valence-band top, and states are counted down to −17 eV. A shell may have gaps between its marks, so its centre is a mean and needn't be a level. Weight in a distant band can pull a mark far out, and the centre too.", "The shares of the highest filled and the lowest empty state are means over any states that are degenerate with them. Those within 0.3 eV can differ, since a flatter band nearby can outweigh that state.", "The remaining notes are on the crystal's structure and ground state.", "A real form can lie above another if it is made at high pressure or temperature. DFT can also misrank two forms, as r²SCAN puts rutile above anatase, and hcp Co above bcc."], "caution": "Some of these results are doubtful; see the notes after them.", "structure": {"cell": {"a": 4.185, "c": 5.116}, "sites": [["K", "1a", 0, 0, 0], ["Zn", "1d", "1/3", "2/3", 0.5], ["As", "1f", "2/3", "1/3", 0.5]], "relaxed_in": "r²SCAN+rVV10", "starting_structure": "a calculated one from the Materials Project"}, "values": {"filled_shells": {"K 3p": {"electrons_per_atom": 6.0, "centre_eV": -14.55, "lower_mark_eV": -14.7, "upper_mark_eV": -14.5}, "Zn 3d": {"electrons_per_atom": 10.0, "centre_eV": -7.17, "lower_mark_eV": -7.3, "upper_mark_eV": -6.9}, "As 4s": {"electrons_per_atom": 1.8, "centre_eV": -10.52, "lower_mark_eV": -11.1, "upper_mark_eV": -6.5}, "As 4p": {"electrons_per_atom": 4.7, "centre_eV": -2.1, "lower_mark_eV": -5.1, "upper_mark_eV": -0.8}}, "shares_within_0.3_eV_of_the_valence_band_top_percent": {"As 4p": 87, "Zn 3d": 5, "the rest": 8}, "shares_within_0.3_eV_of_the_conduction_band_bottom_percent": {"As 4s": 36, "As 4p": 8, "Zn 3d": 1, "the rest": 55}, "shares_of_the_highest_filled_state_percent": {"As 4p": 88, "Zn 3d": 5, "the rest": 6}, "shares_of_the_lowest_empty_state_percent": {"As 4s": 41, "Zn 3d": 1, "the rest": 58}}, "ground_state": {"method": "r²SCAN+rVV10", "program": "our DFT code", "energy_above_hull_meV_per_atom": 10, "magnetic_order": "none"}, "notes_on_the_results": {"notes": ["The highest energy at which K 3p holds most of the states is −14.45 eV, and the next band begins 2.95 eV above that.", "At the conduction-band bottom the band is so light that few k-points lie near it, so the shares within 0.3 eV of it may be off by 10 points.", "The rest of the states lies in shells that aren't named, such as most elements' outer s, or in no orbital, as between the atoms. At the conduction-band bottom it is so large that the named shells are a poor description. Most metals' empty p shells aren't projected on, so their neighbours' counts and shares take in part of that weight.", "The remaining notes are on the crystal's structure and ground state.", "The crystal lies 10 meV per atom above another structure of this formula, a measured one (COD 7221178) in space group P6_3/mmc.", "At its size, the gap in r²SCAN+rVV10 is typically 20 to 40% too narrow, by our tests, and can be under half the real one."]}, "run_times": {"this_property": ["Our DFT code, r²SCAN+rVV10 single point with density of states (3 atoms, 384 k-points, 2,475-point k-mesh for the density of states): 14 s on 4 vCPUs (AMD EPYC)."]}}